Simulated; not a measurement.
{"formula": "BaSr2Au4", "space_group": "Immm", "property": "Mössbauer parameters", "of": {"nucleus": "197Au"}, "method": {"name": "r²SCAN", "program": "dft", "known_error": "Those of linear gold(I) were 11 to 38% too small, and those of square-planar gold(III) up to 1.9 mm/s off, most of all where the measured one is near zero."}, "notes": ["Spin–orbit coupling is left out, which can move the gradients at and beside Au. In our tests it moved some heavy elements' by next to nothing, and Bi's in Bi₂Se₃ by over half.", "The line was fitted to shifts from −1.47 to +2.45 mm/s, so one outside that range may be further off."], "values": {"sites": {"Au1": {"isomer_shift_mm_per_s": null, "quadrupole_splitting_mm_per_s": 2.56, "Vzz_1e21_V_per_m2": 23.0, "asymmetry": 0.55, "Vzz_axis": "along a"}, "Au2": {"isomer_shift_mm_per_s": null, "quadrupole_splitting_mm_per_s": 1.76, "Vzz_1e21_V_per_m2": 16.6, "asymmetry": 0.07, "Vzz_axis": "along a"}}}, "structure": {"cell": {"a": 4.285, "b": 4.648, "c": 20.488}, "sites": [["Ba", "2a", 0, 0, 0], ["Sr", "4j", 0.5, 0, 0.3147], ["Au", "4i", 0, 0, 0.4308], ["Au", "4j", 0.5, 0, 0.1536]], "relaxed_in": "r²SCAN", "starting_structure": "a guess, made by putting other elements into another crystal's structure, and relaxing or resizing it with learned potentials"}, "ground_state": {"method": "r²SCAN", "program": "dft", "energy_above_hull_meV_per_atom": 0, "magnetic_order": "none"}, "notes_on_the_results": {"notes": ["The parameters are for atoms at rest. Velocities are for the γ ray of 77.3 keV. The splitting has the sign of eQVzz, for the ground level's tabulated quadrupole moment Q of +547 mb (Stone, IAEA, INDC(NDS)-0833, 2021). A site's number counts its element's sites in the structure's order.", "At Au1 the isomer shift comes out as +6.23 mm/s.", "At Au2 the isomer shift comes out as +6.41 mm/s.", "By Löwdin's projections in the DFT code, Au1's d orbitals hold 9.73 electrons, and dxy + dx²−y² − (dxz + dyz)/2 − dz² is 0.00, with z along the axis of Vzz; Au2's d orbitals hold 9.72 electrons, and dxy + dx²−y² − (dxz + dyz)/2 − dz² is −0.01, with z along the axis of Vzz. These counts move charge from anions to cations, so they compare only between sites with like neighbours, and to about 0.03 electron. A positive imbalance makes Vzz more positive, but uneven p orbitals, which aren't counted, often outweigh it.", "The isomer shift is against a source in Pt, from the density at the nucleus by a straight line that is fitted to the measured shifts of 12 sites. It misses those by nearly a fifth of their range, so the shift isn't given as a value."]}, "run_times": {"this_property": ["r²SCAN single point with electric field gradients (7 atoms, 1,920 k-points): 76 s on 4 vCPUs (Intel Xeon).", "r²SCAN single point with electric field gradients on a coarser k-mesh as a check (7 atoms, 1,125 k-points): 2.3 min on 4 vCPUs (Intel Xeon).", "r²SCAN single point (7 atoms, 432 k-points): 35 s on 4 vCPUs (AMD EPYC).", "Together these used 17 vCPU-minutes."]}}